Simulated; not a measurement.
{"step": "CH3OH* → CH2OH* + H*", "covered_by": "chd*, 2 in the cell, or 1.2 a nm²", "abbreviations": {"chd": "1,3-cyclohexadiene, C6H8"}, "face": "Ru(10-15)", "about": "Part of a network of reactions for the thermal atomic layer deposition of Ru on itself. The slab was cut from the crystal at rev-vdW-DF2's lattice (a = 2.711, c = 4.276 Å), and is 7.2 Å thick, with its lowest 50% of atoms held. It has narrow (0001) terraces, between steps of both close-packed sorts. In rev-vdW-DF2's tests of this slab with Cl, CO and an adatom, a finer k-mesh than the energies' moved an energy of adsorption by up to 0.01 eV (0.6%), a wider cell (where the site was the same) by 0.01 eV (0.6%), and more held layers by 0.13 eV (7.0%), where the percentages are of those energies' mean size.", "method": "Plane-wave PAW DFT in our DFT code. rev-vdW-DF2 made the structures and vibrations, from starts that learned potentials proposed, and r²SCAN+rVV10, optB88-vdW and RPBE are single points on those structures. optB88-vdW is close kin to rev-vdW-DF2, so their agreement shows little. RPBE has no dispersion, so it binds large fragments too weakly, to the slab and to each other. A star marks what is adsorbed. Energies are electronic, with no zero-point energy unless they say so. PET-MAD ran with D3 dispersion. The slab is Ru100, with its lowest 50 atoms held, in a cell of 1.69 nm² by 25 Å, with a dipole correction. Its k-mesh is 2×2 shifted for structures and 2×2 shifted for energies, which are extrapolated from a Gaussian smearing of 0.2 eV. Each energy had a search for lower electronic states. rev-vdW-DF2's also tested for a magnet, and the other methods have spin only where it found one. In a bond or a structure the slab's atoms are marked (s) and the layer's (l), and z is from the slab's highest atom under the layer alone. Atoms count as bonded within 1.22 times the sum of their covalent radii plus 0.1 Å, and hollows of different stacking aren't told apart. Wavenumbers are with the slab held still, so by the reduced mass the stretch of a bond to one of its atoms is too low, by up to about half where that atom is much the lighter. The layer is held still too, so the stretch of a heavy atom's bond to one of its light atoms can be several times too low. The layer's copies are spectators, and whatever the equation names is added to them. Every structure has that same count, which stay whole on the slab but are arranged anew, and its energy is taken against the layer alone, as its own search arranged it, which needn't be the lowest way. What is added can squeeze the spectators into the rest of a small cell, which can cost more than on a wide face at this coverage. Only a metal atom that is added, bare or in a complex, may bond to spectators, and not if one of its ligands is their like. Any other bond to one counts as another species, and so as another step. Whether such a layer would form, or last at a process's temperature, isn't tested here. Each reactant and product is at its lowest found, in a cell of its own with the whole layer.", "the_layer_alone_in_rev-vdW-DF2": {"copies_by_their_bonds": {"C to 1 Ru (×4)": 2}}, "search": "The learned potential PET-MAD began 18 scans and 40 guesses with the bonds half made, tried tops in 112 further arrangements of the spectators, and refined the lowest. DFT tried 3 of its lowest paths, and a lower one may exist. Moves between sites, of the spectators too, are taken to be faster than the step.", "known_errors": ["Against 15 barriers of small molecules on Ru, Rh, Ir and NiAl, derived from measurements (three are those of functionals that match molecular beams, one of them RPBE), the mean absolute error was 0.41 eV (46% of the mean size) in rev-vdW-DF2, 0.50 (55%) in r²SCAN+rVV10, 0.35 (39%) in optB88-vdW and 0.16 (18%) in RPBE. On average rev-vdW-DF2 put the 7 from the gas 0.56 eV (77%) too low, the 5 splittings on the surface 0.29 eV (31%) too low and the 3 recombinations 0.28 eV (22%) too high. In rev-vdW-DF2, 29 differences between them of over 0.2 eV (0.87 on average) were 58% off, and 86% had the right sign. So rev-vdW-DF2 missed our pass mark (0.2 eV and 25%, with differences under 50% off and 85% right in sign). RPBE met it. Trends between faces are barely tested. No measured case had a halogen, a precursor or a large ligand, or was on Mo or a silicide.", "That check is of clean faces. Among spectators only two values were checked, water's binding among O on Ru and CO's barrier to burning among O on Rh (with 0.44 of a layer, against the measured 0.5), and the mean absolute error was 0.18 eV (20% of the mean size) in rev-vdW-DF2, 0.33 (37%) in r²SCAN+rVV10, 0.18 (21%) in optB88-vdW and 0.27 (30%) in RPBE. These are too few for a pass.", "A lower arrangement may exist. A fragment that is no step's reactant has seldom had such a start.", "Of 161 random states and tops on covered faces, a search twice as long from another seed found one lower by over 0.1 eV for 29 (18%), by 1.12 eV at most, and only a higher one for 25. It found one for 1 of the 2 that had none.", "In 14 random cases with no spin in the narrower cells, VASP's r²SCAN+rVV10 gave the saddles' heights over their two ends within 0.008 eV of this program's on average (1.0% of their mean size), and 0.04 eV at worst."], "outcome": "The top is a saddle that was converged on DFT's forces, with a negative curvature along its mode. DFT relaxations from its two sides gave the structures before and after it. Those could stop at 0.05 eV/Å, so either may be a shelf and no true minimum.", "top_above_the_reactants_eV": {"covered": {"rev-vdW-DF2": 0.49, "r²SCAN+rVV10": 0.45, "optB88-vdW": 0.67, "RPBE": 0.88, "range": "0.43 eV, 69% of their mean size (0.22 eV without RPBE)"}, "clean": {"rev-vdW-DF2": 0.41, "r²SCAN+rVV10": 0.39, "optB88-vdW": 0.52, "RPBE": 0.63}}, "top_above_the_free_molecule_eV": {"covered": {"rev-vdW-DF2": -0.32, "r²SCAN+rVV10": -0.49, "optB88-vdW": -0.18, "RPBE": 0.74, "range": "1.23 eV, 284% of their mean size (0.31 eV without RPBE)", "signs": "differ, but only by RPBE's"}, "clean": {"rev-vdW-DF2": -0.61, "r²SCAN+rVV10": -0.81, "optB88-vdW": -0.52, "RPBE": 0.23}}, "top_above_the_products_eV": {"covered": {"rev-vdW-DF2": 0.79, "r²SCAN+rVV10": 0.82, "optB88-vdW": 0.9, "RPBE": 1.05, "range": "0.26 eV, 29% of their mean size (0.11 eV without RPBE)"}, "clean": {"rev-vdW-DF2": 0.85, "r²SCAN+rVV10": 0.91, "optB88-vdW": 0.9, "RPBE": 0.89}}, "reaction_energy_eV": {"covered": {"rev-vdW-DF2": -0.3, "r²SCAN+rVV10": -0.36, "optB88-vdW": -0.23, "RPBE": -0.17, "range": "0.19 eV, 72% of their mean size (0.13 eV without RPBE)", "signs": "agree"}, "clean": {"rev-vdW-DF2": -0.44, "r²SCAN+rVV10": -0.52, "optB88-vdW": -0.37, "RPBE": -0.26}}, "rise_of_the_top_from_the_clean_face_eV": {"rev-vdW-DF2": 0.29, "r²SCAN+rVV10": 0.32, "optB88-vdW": 0.34, "RPBE": 0.52, "range": "0.23 eV, 63% of their mean size (0.05 eV without RPBE)", "signs": "agree"}, "rates": {"about": "By transition-state theory, at kT/h over the highest in free energy of the top and the two sides, with no tunnelling, diffusion or count of equivalent paths. Where two fragments meet, a constant is per site, and is to be multiplied by both coverages. The adsorbate's atoms vibrate harmonically on a rigid slab, with imaginary modes and those under 50 cm⁻¹ raised to that, which understates the entropy of what is loosely bound. They leave out the layer's own vibrations and the entropy of its arrangements.", "°C": [200, 300, 400], "forward": {"rev-vdW-DF2_zero_point_change_to_the_top_eV": -0.17, "rev-vdW-DF2_prefactor_over_the_top_at_300_°C_per_s": "5.8e+11", "log10_rate_constant_per_s": {"rev-vdW-DF2": [8.4, 9.0, 9.4], "r²SCAN+rVV10": [8.7, 9.2, 9.6], "optB88-vdW": [6.4, 7.4, 8.1], "RPBE": [4.1, 5.5, 6.4], "range": [4.6, 3.7, 3.2], "range_without_RPBE": [2.3, 1.8, 1.5]}}, "backward": {"rev-vdW-DF2_zero_point_change_to_the_top_eV": 0.0, "rev-vdW-DF2_prefactor_over_the_top_at_300_°C_per_s": "3.9e+12", "log10_rate_constant_per_s": {"rev-vdW-DF2": [4.2, 5.7, 6.7], "r²SCAN+rVV10": [3.9, 5.4, 6.5], "optB88-vdW": [3.0, 4.7, 5.9], "RPBE": [1.4, 3.3, 4.7], "range": [2.8, 2.4, 2.0], "range_without_RPBE": [1.2, 1.0, 0.8]}}, "from_the_gas": {"about": "Of an ideal gas that is trapped at every collision, and then either leaves or takes this step, on 15 sites a nm². It assumes a free way to where the path begins, which may be a ready hole in the layer, so the real chance may be orders of magnitude lower.", "collisions_per_site_and_s_at_10_Pa": [14000.0, 13000.0, 12000.0], "log10_chance_per_collision_if_the_way_in_is_free": {"rev-vdW-DF2": [-0.2, -0.7, -1.1], "r²SCAN+rVV10": [0.0, -0.1, -0.2], "optB88-vdW": [-1.4, -1.9, -2.1], "RPBE": [-11.2, -10.0, -9.1], "range": [11.2, 9.9, 8.9], "range_without_RPBE": [1.4, 1.8, 1.9]}}}, "in_rev-vdW-DF2": {"apart": {"CH3OH*": "O to 1 Ru", "CH2OH*": "C to 1 Ru; O to 1 Ru", "H*": "H to 3 Ru"}, "along_the_path": {"before": {"eV_against_the_top_on_the_structures_mesh": -0.39, "parting_C1–H4_Å": 1.11, "bonded": "O to 1 Ru"}, "top": {"eV_against_the_top_on_the_structures_mesh": 0.0, "parting_C1–H4_Å": 1.45, "bonded": "C to 1 Ru; H to 1 Ru; O to 1 Ru"}, "after": {"eV_against_the_top_on_the_structures_mesh": -0.83, "parting_C1–H4_Å": 2.4, "bonded": "C to 1 Ru; H to 2 Ru; O to 1 Ru"}}, "at_the_top": {"bonds_to_the_slab_Å": {"C1–Ru(s)": [2.25], "H4–Ru(s)": [1.76], "O5–Ru(s)": [2.28]}, "own_bonds_Å": {"C1–H2": 1.1, "C1–H3": 1.1, "C1–O5": 1.44, "O5–H6": 1.0}, "bader_charge_e": -0.14, "bader_charges_e": {"C1": 0.28, "H2": 0.06, "H3": 0.05, "H4": -0.02, "O5": -1.05, "H6": 0.54}, "work_function_eV": {"the_layer_alone": 4.21, "with_it": 4.02}, "wavenumbers_cm-1": "859i 123 145 228 275 385 596 696 784 918 1055 1152 1297 1367 1544 2917 2990 3151", "to_the_nearest_spectators_Å": ["O5–H(l) 2.69", "H3–H(l) 2.76"], "structure_Å": "C1 0.00 0.00 1.68; H2 0.70 0.62 2.27; H3 -0.98 -0.02 2.17; H4 -0.66 0.24 0.41; O5 0.55 -1.32 1.61; H6 -0.11 -1.91 1.15; Ru(s) 0.77 1.15 -0.09; Ru(s) 2.03 -1.22 -0.12; H(l) 2.79 -2.60 2.37; H(l) -3.55 0.47 1.28"}}, "notes": ["Some of the clean face's values are from a cell of another width."], "doubts": ["The barrier to getting through the layer from the gas has no estimate here, and may be what limits this step."], "run_times": ["a search for a fragment's layers with the learned potential PET-MAD (198 atoms): 7,000 s on 16 vCPUs (AMD EPYC).", "anneals by molecular dynamics, and relaxations with a learned potential, and not DFT (128 atoms): 88 s on one shared H100.", "relaxations with a learned potential, and not DFT (128 atoms): 2 s on one shared H100.", "rev-vdW-DF2 relaxation of a slab in our DFT code, 4 runs (128 atoms): 254 to 761 s each on 16 vCPUs (AMD EPYC).", "rev-vdW-DF2 single point on a slab in our DFT code, with a search for lower electronic states, 3 runs (128 to 134 atoms): 129 to 670 s each on 16 vCPUs (AMD EPYC, Intel Xeon).", "a search for a fragment's poses with the learned potential PET-MAD (106 atoms): 294 s on 16 vCPUs (Intel Xeon).", "a search for a step's saddles with the learned potential PET-MAD, 2 runs (106 to 134 atoms): 728 to 1,913 s each on 16 vCPUs (AMD EPYC).", "a search for a fragment's poses among spectators with the learned potential PET-MAD (134 atoms): 476 s on 16 vCPUs (Intel Xeon).", "rev-vdW-DF2 search for a saddle and its ends in our DFT code, with the learned potential PET-MAD choosing the steps (134 atoms): 6,580 s on 16 vCPUs (Intel Xeon).", "r²SCAN+rVV10 single point on a slab in our DFT code, with a search for lower electronic states, 2 runs (128 to 134 atoms): 284 to 352 s each on 16 vCPUs (AMD EPYC).", "optB88-vdW single point on a slab in our DFT code, with a search for lower electronic states, 2 runs (128 to 134 atoms): 98 to 104 s each on 16 vCPUs (AMD EPYC).", "RPBE single point on a slab in our DFT code, with a search for lower electronic states, 2 runs (128 to 134 atoms): 61 to 68 s each on 16 vCPUs (AMD EPYC).", "rev-vdW-DF2 force constants of an adsorbate by finite differences in our DFT code (134 atoms): 1,359 s on 16 vCPUs (AMD EPYC)."]}